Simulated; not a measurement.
{"formula": "BaScO3", "space_group": "Pm-3m", "property": "relaxed structure and formation energy", "method": {"name": "r²SCAN", "program": "dft", "known_error": "On oxides and halides in our tests, it missed measured formation enthalpies by 0.07 eV per atom and volumes by 1% on average. Its competing phases and elements may have used any of our builds. Put on one zero, their energies agreed within 0.13 meV per atom in nine of ten, but about one magnetic run in fifty ended in another state."}, "notes": ["A learned potential took the relaxation's first steps, and DFT finished it. No distortion of lower symmetry was looked for, except any that an order of spins or orbitals brings, so the crystal may be unstable against one.", "The hull is built from a list of measured and predicted phases of these elements, in the same method. Most of those were relaxed by a learned potential and then loosely by DFT, which in a few left the potential's cell as it was.", "In our tests the cohesive energies of 22 transition metals missed by 0.4 eV per atom on average, and a compound carries its elements' errors in proportion.", "The states at the Fermi level are averaged over about 0.1 eV.", "The formation energy is relative to bcc Ba, hcp Sc (ferromagnetic in r²SCAN, unlike the real metal; the moments lower that metal by about 40 meV per Sc atom) and O₂ molecules.", "Our list of phases has no other structure of this formula, so none was compared.", "The relaxed crystal is itself among the listed phases, one from the Materials Project.", "r²SCAN can give a metal moments that are too large, or that the real one lacks, and can choose the wrong order."], "caution": "Some of these results are doubtful; see the notes after them.", "values": {"formation_energy_eV_per_atom": -3.047, "energy_above_hull_meV_per_atom": 101, "cohesive_energy_eV_per_atom": 5.96, "band_gap_eV": 0.0, "states_at_fermi_level_per_eV_per_atom": 0.69, "unenhanced_sommerfeld_coefficient_mJ_per_K2_per_mol_of_atoms": 1.62, "density_g_per_cm3": 5.25, "volume_Å3_per_atom": 14.58, "magnetic_order": "ferromagnetic", "kind_of_order_is_decided_in_this_method": true, "net_moment_μB_per_formula_unit": 1.0, "dimensions_of_bonding": 3, "is_polar": false, "nearest_neighbours_Å": {"Sc–O": 2.09, "Ba–O": 2.95}, "neighbours": {"Ba": "12 O at 2.95 Å [BaO₁₂ cuboctahedron]", "Sc": "6 O at 2.09 Å [ScO₆ octahedron]", "O": "2 Sc at 2.09 Å (180° apart) and 4 Ba at 2.95 Å"}, "shortest_distances_of_other_pairs_Å": {"Ba–Sc": 3.62}, "lowest_mixture_of_other_formulas": [{"formula": "BaSc2O4", "space_group": "C2/c", "share_of_atoms": 0.7, "formation_energy_eV_per_atom": -3.602, "structure_is_from": "the Materials Project"}, {"formula": "BaO2", "space_group": "I4/mmm", "share_of_atoms": 0.3, "formation_energy_eV_per_atom": -2.087, "structure_is_from": "the Materials Project"}], "energy_above_that_mixture_meV_per_atom": 101}, "structure": {"cell": {"a": 4.177}, "sites": [["Ba", "1a", 0, 0, 0], ["Sc", "1b", 0.5, 0.5, 0.5], ["O", "3c", 0, 0.5, 0.5]], "relaxed_in": "r²SCAN", "before_relaxation": {"source": "a calculated one from the Materials Project", "space_group": "Pm-3m", "cell": {"a": 4.22}, "sites": [["Ba", "1a", 0, 0, 0], ["Sc", "1b", 0.5, 0.5, 0.5], ["O", "3c", 0, 0.5, 0.5]]}}, "notes_on_the_results": {"notes": ["Through its 12 O, Ba shares faces with 6 Ba and 8 Sc, and corners with 12 Ba. Through its 6 O, Sc shares faces with 8 Ba, and corners with 6 Sc (Sc–O–Sc 180°).", "The crystal's carriers and moments are those of holes in its anions' p bands. A functional without exact exchange spreads such holes too far, and so can a hybrid on the same symmetric structure. A real crystal would probably trap them, on single anions or in bonds between two, and not be a magnetic metal."]}, "run_times": {"relaxation_and_ground_state": ["r²SCAN single point, 9 runs: from 4 s (5 atoms, 500 k-points, light settings) to 22 s (10 atoms, 864 k-points, spin-polarised) on 4 vCPUs, summing to 83 s.", "r²SCAN relaxation, 4 runs (spin-polarised): from 5 s (5 atoms, 500 k-points, 4 steps) to 84 s (20 atoms, 200 k-points, 4 steps) on 4 vCPUs, summing to 3.1 min.", "r²SCAN relaxation (20 atoms, 432 k-points, spin-polarised, 2 steps): 4 s on one H100 GPU.", "r²SCAN single point, 3 runs (spin-polarised, light settings): from 10 s (5 atoms, 500 k-points) to 41 s (10 atoms, 216 k-points) on 4 vCPUs, summing to 62 s.", "r²SCAN single point with band energies, 2 runs (5 atoms, 12×12×12 k-mesh, spin-polarised): 8 s (bands at 2 k-points) and 10 s (bands at 118 k-points) on 4 vCPUs (Intel Xeon 6975P-C).", "Together these used 23 vCPU-minutes and 4 s of an H100."]}}